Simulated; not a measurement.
{"formula": "Sc6Pd5Al", "space_group": "Cmmm", "property": "relaxed structure and formation energy", "method": {"name": "r²SCAN", "program": "dft", "known_error": "On alloys and other crystals with few anions or none in our tests, it missed measured formation enthalpies by 0.05 eV per atom and volumes by 1.5% on average. Its competing phases and elements may have used any of our builds. Put on one zero, their energies agreed within 0.13 meV per atom in nine of ten, but about one magnetic run in fifty ended in another state."}, "notes": ["A learned potential took the relaxation's first steps, and DFT finished it. No distortion of lower symmetry was looked for, except any that an order of spins or orbitals brings, so the crystal may be unstable against one.", "The hull is built from a list of measured and predicted phases of these elements, in the same method. Most of those were relaxed by a learned potential and then loosely by DFT, which in a few left the potential's cell as it was.", "In our tests the cohesive energies of 22 transition metals missed by 0.4 eV per atom on average, and a compound carries its elements' errors in proportion.", "The states at the Fermi level are averaged over about 0.1 eV.", "A label such as Sc1 counts that element's sites, in the structure's order.", "The formation energy is relative to hcp Sc (ferromagnetic in r²SCAN, unlike the real metal; the moments lower that metal by about 40 meV per Sc atom), fcc Pd (ferromagnetic in r²SCAN, unlike the real metal; the moments lower that metal by about 10 meV per Pd atom) and fcc Al.", "Our list of phases has no other structure of this formula, so none was compared."], "structure": {"cell": {"a": 4.664, "b": 14.142, "c": 6.621}, "sites": [["Sc", "4k", 0, 0, 0.2388], ["Sc", "8n", 0, 0.3298, 0.251], ["Pd", "2b", 0.5, 0, 0], ["Pd", "4i", 0, 0.1705, 0], ["Pd", "4j", 0, 0.1479, 0.5], ["Al", "2c", 0.5, 0, 0.5]], "relaxed_in": "r²SCAN", "before_relaxation": {"source": "a calculated one from the Alexandria database", "space_group": "Cmmm", "cell": {"a": 4.712, "b": 14.278, "c": 6.579}, "sites": [["Sc", "4k", 0, 0, 0.2402], ["Sc", "8n", 0, 0.3303, 0.2504], ["Pd", "2b", 0.5, 0, 0], ["Pd", "4i", 0, 0.1696, 0], ["Pd", "4j", 0, 0.1508, 0.5], ["Al", "2c", 0.5, 0, 0.5]]}}, "values": {"formation_energy_eV_per_atom": -0.83, "energy_above_hull_meV_per_atom": 16, "cohesive_energy_eV_per_atom": 4.85, "band_gap_eV": 0.0, "states_at_fermi_level_per_eV_per_atom": 0.64, "unenhanced_sommerfeld_coefficient_mJ_per_K2_per_mol_of_atoms": 1.51, "density_g_per_cm3": 6.3, "volume_Å3_per_atom": 18.2, "magnetic_order": "none", "dimensions_of_bonding": 3, "is_polar": false, "nearest_neighbours_Å": {"Sc–Pd": 2.71, "Sc–Al": 2.9}, "neighbours": {"Sc1": "6 Pd (2 at 2.71, 2 at 2.82 and 2 at 2.88 Å), 2 Al at 2.90 Å and 6 Sc (1 at 3.16, 4 at 3.35 and 1 at 3.46 Å)", "Sc2": "7 Pd at 2.80 to 3.06 Å, 1 Al at 2.92 Å and 6 Sc at 3.25 to 3.35 Å", "Pd1": "8 Sc (4 at 2.82 and 4 at 2.92 Å), 2 Al at 3.31 Å and 4 Pd at 3.35 Å", "Pd2": "8 Sc (2 at 2.80, 4 at 2.86 and 2 at 2.88 Å) and 6 Pd (2 at 3.24, 2 at 3.33 and 2 at 3.35 Å)", "Pd3": "8 Sc (2 at 2.71, 4 at 2.87 and 2 at 3.06 Å), 2 Al at 3.13 Å and 2 Pd at 3.33 Å", "Al": "8 Sc (4 at 2.90 and 4 at 2.92 Å) and 6 Pd (4 at 3.13 and 2 at 3.31 Å)"}, "lowest_mixture_of_other_formulas": [{"formula": "ScPd", "space_group": "Pm-3m", "share_of_atoms": 0.571, "formation_energy_eV_per_atom": -0.908, "structure_is_from": "the Materials Project"}, {"formula": "Sc2Pd", "space_group": "Fd-3m", "share_of_atoms": 0.214, "formation_energy_eV_per_atom": -0.662, "structure_is_from": "the Materials Project"}, {"formula": "Sc6Pd5Al7", "space_group": "P6_3/mcm", "share_of_atoms": 0.214, "formation_energy_eV_per_atom": -0.864, "structure_is_by_analogy": true}], "energy_above_that_mixture_meV_per_atom": 16}, "notes_on_the_results": {"notes": ["The relaxed crystal is itself among the listed phases, one from Alexandria.", "No lower state came from starting with parallel or opposed spins."]}, "run_times": {"relaxation_and_ground_state": ["The learned potential PET-MAD, first guess at the structure, which DFT may not use (12 atoms): 10 s on 4 vCPUs (Intel Xeon).", "r²SCAN single point, 10 runs (12 atoms): from 11 s (144 k-points, light settings) to 32 s (144 k-points, spin-polarised, light settings) on 4 vCPUs (AMD EPYC), summing to 3.6 min.", "r²SCAN single point, 3 runs: from 11 s (12 atoms, 432 k-points) to 21 s (24 atoms, 80 k-points, spin-polarised, light settings) on 16 vCPUs (AMD EPYC), summing to 52 s.", "r²SCAN relaxation, 2 runs (12 atoms, 5 steps): 13 s (200 k-points) and 19 s (432 k-points) on 16 vCPUs (AMD EPYC).", "r²SCAN single point with band energies (12 atoms, 192 k-points, bands at 188 k-points): 8 s on 16 vCPUs (AMD EPYC).", "Together these used 40 vCPU-minutes."]}}